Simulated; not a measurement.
{"formula": "PtSn", "space_group": "P6_3/mmc", "property": "relaxed structure and ground state", "method": {"name": "r²SCAN+D3", "program": "dft", "in_general": "The crystal is relaxed with density functional theory in a plane-wave PAW code, using r²SCAN+D3, with spin. That is r²SCAN, a meta-GGA functional, with the D3(BJ) correction for dispersion forces. DFT starts from a learned potential's guess (PET-MAD or PET-OMat) where that lies near the starting structure, and from the starting structure too where the guess goes far. A few collinear magnetic orders are tried wherever a moment survives, and the relaxation keeps the starting symmetry unless such an order lowers it. All this is at 0 K, for perfectly ordered crystals, without zero-point energy, spin–orbit coupling or a Hubbard U. D3 adds an attraction between pairs of atoms, whose strength goes by their elements and their numbers of neighbours. It is used with Becke–Johnson damping and without its three-body term. D4 has one, but its pair terms differ too, since they depend on charges and have other fitted numbers. In the binding between layers, chains or molecules, that difference outweighed the triples in about half of 38 crystals that we compared. For some elements the pairs' strength can change abruptly with the number of neighbours, which put steps of up to 75 meV per atom in the energies of their measured crystals as we scaled the cells. Such steps turned up with Cr, Mn, Fe, Co, Ni, Ge, Mo, Tc, Ru, Pd, In, Sn, W, Re, Tl and Pb, though seldom with some of them.", "caveats": ["Grey tin, the reference for Sn, really lies about 0.02 eV per atom below white tin, the metal (Mehl et al., arXiv:2010.07168), and r²SCAN makes that 0.13. So a metal's formation energy can be about 0.1 eV too high for each Sn atom, as our fit to measured intermetallics also finds, with a wide scatter. That changes its energy above competing phases only as far as elemental Sn is one of those competing phases."]}, "notes": ["Grey tin, the reference for Sn, really lies about 0.02 eV per atom below white tin, the metal (Mehl et al., arXiv:2010.07168), and r²SCAN makes that 0.13. So a metal's formation energy can be about 0.1 eV too high for each Sn atom, as our fit to measured intermetallics also finds, with a wide scatter. That changes its energy above competing phases only as far as elemental Sn is one of those competing phases.", "The dispersion term of r²SCAN+D3 can change abruptly with an atom's number of neighbours. As we scaled measured crystals' cells, this put steps of up to 6 meV per atom in the energies of some with Sn. We didn't check this crystal or its elements' references for such a step. One could make its cell and energy wrong."], "structure": {"cell": {"a": 4.115, "c": 5.456}, "sites": [["Pt", "2a", 0, 0, 0], ["Sn", "2c", "1/3", "2/3", 0.25]], "relaxed_in": "r²SCAN+D3", "starting_structure": "a measured one from the Crystallography Open Database", "before_relaxation": {"space_group": "P6_3/mmc", "cell": {"a": 4.108, "c": 5.45}, "sites": [["Pt", "2a", 0, 0, 0], ["Sn", "2c", "1/3", "2/3", 0.25]]}}, "values": {"volume_Å3_per_atom": 20.01, "density_g_per_cm3": 13.02, "formation_energy_eV_per_atom": -0.615, "band_gap_eV": 0.0, "magnetic_order": "none"}, "measured": ["Measured at an unlisted temperature: a = 4.108 Å and c = 5.450 Å (Durussel et al., Journal of Alloys and Compounds 215, 175, 1994; COD 1539840). The relaxed volume is 0.5% larger."], "notes_on_the_results": {"notes": ["Relaxed PtSn: space group P6_3/mmc, 4 atoms in the primitive cell, 20.01 Å³ per atom, 13.02 g/cm³", "Neighbours: Pt has 2 Pt at 2.73 Å and 6 Sn at 2.74 Å. Sn has 6 Pt at 2.74 Å. The shortest Sn–Sn distance is 3.62 Å.", "Formation energy: −0.615 eV per atom, from fcc Pt (space group Fm-3m) and grey Sn (space group Fd-3m).", "Magnetism: no moments. No lower state came from starting with parallel spins.", "Band gap (r²SCAN+D3): none, so it is a metal. The density of states at the Fermi level, averaged over about 0.1 eV, is 0.34 per eV per atom."]}, "run_times": {"this_calculation": ["r²SCAN+D3 single point, 4 runs (4 atoms): from 3 s (180 k-points, spin-polarised) to 5 s (567 k-points, spin-polarised, light settings) on 4 vCPUs (AMD EPYC), summing to 15 s.", "r²SCAN+D3 relaxation (4 atoms, 567 k-points, 5 steps): 5 s on 4 vCPUs (AMD EPYC).", "r²SCAN+D3 relaxation (4 atoms, 3,072 k-points, 4 steps): 12 s on 16 vCPUs (Intel Xeon).", "r²SCAN+D3 single point with band energies (4 atoms, 700 k-points, bands at 218 k-points): 7 s on 4 vCPUs (AMD EPYC).", "s-dftd3, D3 dispersion energies at several volumes (4 atoms): 1 s on 4 vCPUs (AMD EPYC).", "Together these used 5.1 vCPU-minutes."]}}